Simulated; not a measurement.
{"formula": "C19H12N2O2S", "space_group": "P-1", "property": "Bader charges", "method": {"name": "r²SCAN+rVV10, with Bader's analysis of the density", "program": "our DFT code", "known_error": "In our tests on over 100 crystals, our DFT code's and VASP's mean charges of an element differed by 0.01 e in the median, and by about 0.3 e at most, in perchlorates, where our DFT code's match a calculation with all the electrons."}, "notes": ["Sites are numbered by element in the order of the structure's list, and are given only where an element's atoms differ by 0.05 e or more.", "A Bader charge is not an oxidation state: in a salt it's usually smaller, and in an alloy it also counts how the atoms share the space.", "Our own script averages the atoms' charges, and gives any maximum of the density on a bond between two like atoms of a non-metal or metalloid to those atoms."], "caution": "The crystal's structure or ground state is in some doubt; see the notes after the results.", "values": {"mean_charges_e": {"C": 0.02, "H": 0.07, "O": -0.5, "N": -0.53, "S": 0.78}, "charges_of_unlike_sites_e": {"C1": 0.29, "C2": 0.0, "C3": 0.01, "C4": -0.17, "C5": -0.01, "C6": 0.01, "C7": -0.03, "C8": -0.04, "C9": -0.03, "C10": -0.03, "C11": -0.03, "C12": -0.03, "C13": -0.03, "C14": 0.71, "C15": -0.03, "C16": -0.04, "C17": -0.02, "C18": -0.02, "C19": -0.03, "H1": 0.08, "H2": 0.09, "H3": 0.06, "H4": 0.06, "H5": 0.05, "H6": 0.07, "H7": 0.11, "H8": 0.04, "H9": 0.08, "H10": 0.08, "H11": 0.07, "H12": 0.05, "N1": 0.31, "N2": -1.38}, "mean_basin_volumes_Å3": {"C": 10.5, "H": 6.6, "O": 16.4, "N": 10.9, "S": 20.6}}, "structure": {"cell": {"a": 7.138, "b": 9.32, "c": 12.166, "alpha": 102.13, "beta": 97.29, "gamma": 111.78}, "sites": [["C", "2i", 0.002, 0.031, 0.2846], ["C", "2i", 0.0334, 0.9316, 0.3493], ["C", "2i", 0.0407, 0.2316, 0.7007], ["C", "2i", 0.1063, 0.0303, 0.8317], ["C", "2i", 0.1494, 0.295, 0.8158], ["C", "2i", 0.1822, 0.1969, 0.88], ["C", "2i", 0.2634, 0.7038, 0.0795], ["C", "2i", 0.2684, 0.5837, 0.1301], ["C", "2i", 0.2949, 0.6613, 0.5527], ["C", "2i", 0.3454, 0.8261, 0.5768], ["C", "2i", 0.3546, 0.5961, 0.637], ["C", "2i", 0.3573, 0.863, 0.1467], ["C", "2i", 0.3692, 0.6225, 0.245], ["C", "2i", 0.3677, 0.0135, 0.122], ["C", "2i", 0.4628, 0.9018, 0.2628], ["C", "2i", 0.4556, 0.9239, 0.6867], ["C", "2i", 0.4635, 0.6937, 0.7477], ["C", "2i", 0.4709, 0.7822, 0.3116], ["C", "2i", 0.4869, 0.143, 0.2286], ["H", "2i", 0.0147, 0.3091, 0.6512], ["H", "2i", 0.1173, 0.9873, 0.4383], ["H", "2i", 0.2095, 0.4234, 0.856], ["H", "2i", 0.1847, 0.6718, 0.99], ["H", "2i", 0.1912, 0.4583, 0.0801], ["H", "2i", 0.2107, 0.5818, 0.4672], ["H", "2i", 0.2687, 0.2467, 0.9686], ["H", "2i", 0.3019, 0.8762, 0.5101], ["H", "2i", 0.3172, 0.4685, 0.6144], ["H", "2i", 0.3662, 0.5271, 0.2832], ["H", "2i", 0.4478, 0.1897, 0.5998], ["H", "2i", 0.5115, 0.6447, 0.8139], ["O", "2i", 0.063, 0.2889, 0.2825], ["O", "2i", 0.1672, 0.2499, 0.4448], ["N", "2i", 0.0832, 0.2002, 0.3415], ["N", "2i", 0.2932, 0.0468, 0.0331], ["S", "2i", 0.1486, 0.9052, 0.9127]], "relaxed_in": "r²SCAN+rVV10", "starting_structure": "a measured one from the Crystallography Open Database"}, "ground_state": {"method": "r²SCAN+rVV10", "program": "our DFT code", "energy_above_hull_meV_per_atom": 321, "magnetic_order": "none"}, "notes_on_the_results": {"notes": ["The remaining notes are on the crystal's structure and ground state.", "In our tests on crystals of molecules, so narrow a gap in r²SCAN+rVV10 was typically 25 to 40% narrower than HSE06's, which may itself be too narrow."]}, "run_times": {"this_property": ["Our DFT code, r²SCAN+rVV10 single point with Bader charges (72 atoms, 72 k-points): 86 s on 16 vCPUs (Intel Xeon)."]}}